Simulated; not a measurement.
{"formula": "Ti4Co3Cu", "space_group": "Pmmm", "property": "magnetic ground state among collinear orders", "method": {"name": "r²SCAN", "program": "dft", "known_error": "On metals of V to Ni other than oxides and halides in our tests, it told rightly whether a magnet has a net moment or is an antiferromagnet in 82 of 96, made strong magnets' net moments 14% too large on average, and gave moments to 13 of 22 that have no magnetic order. Its competing phases and elements may have used any of our builds. Put on one zero, their energies agreed within 0.13 meV per atom in nine of ten, but about one magnetic run in fifty ended in another state."}, "notes": ["The moments are spins alone, and a site's is that within a sphere whose radius is about 0.4 of its atom's shortest bond.", "A label such as Ti1 counts that element's sites, in the structure's order.", "The polarisation is averaged over about 0.1 eV.", "Moments that are too large can reverse the polarisation's sign, as they do in iron.", "r²SCAN puts the magnetic metals Cr, Fe and Co too low in energy beside many of their compounds, so one that has been made can seem unstable, most of all where that element is among its competing phases.", "In our tests r²SCAN made most magnetic metals' net moments too large, a few by over half. A weak moment can be several times too large, and even a large one may not be real."], "caution": "Some of these results are doubtful; see the notes after them.", "values": {"magnetic_order": "ferrimagnetic", "kind_of_order_is_decided_in_this_method": true, "net_moment_μB_per_formula_unit": 1.66, "magnetisation_T": 0.18, "site_moments_μB": {"Ti1": -0.32, "Ti2": -0.53, "Ti3": -0.36, "Co1": 1.44, "Co2": 1.48, "Cu": -0.1}, "spin_polarisation_at_fermi_level_percent": 47, "list_of_orders": [{"order": "the ground state's order (spins opposed in all of the Co2–Ti2 pairs at 2.61 Å, none of the Co1–Co1 pairs at 3.00 Å, none of the Co1–Co2 pairs at 3.01 Å, none of the Co2–Co2 pairs at 4.24 Å and none at 4.27 Å)", "energy_meV_per_magnetic_atom": 0}, {"order": "spins opposed in none of the Co1–Co1 pairs at 3.00 Å, none of the Co1–Co2 pairs at 3.01 Å, none of the Co2–Co2 pairs at 4.24 Å and 1/3 at 4.27 Å (no moment on Ti)", "energy_meV_per_magnetic_atom": 25}, {"order": "spins opposed in half of the Co2–Ti2 pairs at 2.61 Å, none of the Co1–Co1 pairs at 3.00 Å, half of the Co1–Co2 pairs at 3.01 Å, all of the Co2–Co2 pairs at 4.24 Å and 1/3 at 4.27 Å (0.2 μB on Ti)", "energy_meV_per_magnetic_atom": 64}]}, "structure": {"cell": {"a": 3.006, "b": 4.267, "c": 8.497}, "sites": [["Ti", "1a", 0, 0, 0], ["Ti", "1c", 0, 0, 0.5], ["Ti", "2r", 0, 0.5, 0.2459], ["Co", "1f", 0.5, 0.5, 0], ["Co", "2s", 0.5, 0, 0.2494], ["Cu", "1h", 0.5, 0.5, 0.5]], "relaxed_in": "r²SCAN", "starting_structure": "a calculated one from the Alexandria database"}, "ground_state": {"method": "r²SCAN", "program": "dft", "energy_above_hull_meV_per_atom": 32}, "notes_on_the_results": {"notes": ["By their coarse meshes of k-points, the list's energies can be several meV off.", "This is the lowest state found from 20 collinear starts. The list's distances and energies, per Co, are from rougher runs with fewer k-points, on the structure relaxed from parallel spins. Some spins of a parallel start turned over by themselves, so there is no relaxed parallel state to compare with. The list leaves out further states, from +68 up."]}}